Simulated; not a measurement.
{"formula": "ScNbMo14", "space_group": "Cmmm", "property": "optical response and colour of a metal", "method": {"name": "r²SCAN", "program": "dft", "known_error": "In our tests on 21 metals, its reflectance near 633 nm missed the measured one by 4 percentage points in the median, but by 19 to 28 in copper, TiN and AuAl₂, and in an earlier test by 38 in VN."}, "notes": ["The spectrum is that of independent particles, without local fields or spin–orbit coupling. The free electrons' damping isn't calculated, but taken as 0.1 eV. The transitions between bands are smeared by 0.1 eV, and their lifetimes, which would smooth peaks and dips, are left out.", "A reflectance is a flat surface's at normal incidence, and the colour is that of its mirror reflection in daylight. They and ε are means over polarisations. The film is free-standing and has that mean ε, and the sunlight is AM1.5G. The sphere is far smaller than the wavelength, and a value for a range is a mean over photon energy.", "The lowest plasmon is taken as the first energy at which ε₁ rises through zero with an ε₂ under 2, or under 5 if that zero is sharp. The strongest peak of energy loss can lie far higher. Over 8 eV ε₁ often grazes zero, so the plasmon can be many eV wide, and another zero could have counted. Its energy hasn't been tested against measurement."], "structure": {"cell": {"a": 6.335, "b": 8.984, "c": 8.972}, "sites": [["Sc", "2a", 0, 0, 0], ["Nb", "2b", 0.5, 0, 0], ["Mo", "2c", 0.5, 0, 0.5], ["Mo", "2d", 0, 0, 0.5], ["Mo", "4e", 0.25, 0.25, 0], ["Mo", "4f", 0.25, 0.25, 0.5], ["Mo", "8n", 0, 0.2489, 0.2513], ["Mo", "8o", 0.2517, 0, 0.2584]], "relaxed_in": "r²SCAN", "starting_structure": "a calculated one from the Alexandria database"}, "values": {"unscreened_plasma_energy_of_free_electrons_eV": 6.1, "least_unscreened_plasma_energy_over_polarisations_eV": 5.89, "polarisation_of_plasmon_and_onset": "none, as they are those of the mean ε", "lowest_plasmon_eV": 11.12, "interband_onset_eV": null, "reflectance_percent": {"450 nm": 59, "550 nm": 59, "633 nm": 63, "650 nm": 63}, "permittivity_at_633_nm": {"ε1": -4.6, "ε2": 30}, "interband_ε2": {"0.5 eV": 84, "0.75 eV": 52, "1 eV": 43, "1.25 eV": 38, "1.5 eV": 35, "2 eV": 29, "3 eV": 23, "5 eV": 17}, "plasmonic_quality_−ε1/ε2_at_633_nm": 0.15, "colour_CIELAB": {"L*": 82, "a*": 2, "b*": 1, "C*": 2}, "sunlight_absorbed_by_an_opaque_piece_percent": 33, "daylight_through_a_10_nm_film_percent": 15, "width_of_hyperbolic_range_eV": 0.0, "absorption_of_a_small_sphere_in_water_um2_per_um3": {"400 to 700 nm": 9.8, "700 to 1350 nm": 3.5}, "mean_interband_ε2_from_800_to_2500_nm": 46}, "ground_state": {"method": "r²SCAN", "program": "dft", "energy_above_hull_meV_per_atom": 27, "magnetic_order": "none"}, "notes_on_the_results": {"notes": ["The free electrons' plasma energy is 6.10 eV (6.3 along a, 6.1 along b and 5.9 along c). With the transitions between bands, the lowest plasmon lies at 11.12 eV, where the mean ε₁ rises through zero and ε₂, with the free electrons' part, is 0.69.", "The mean ε₂ of the transitions between bands is already over 1 at 0.3 eV, the lowest energy that is looked at, so no onset is given. A clear window, in which it stays under 1 just above the plasmon, is looked for only where the plasmon lies under 5 eV.", "The absorption of a small sphere of it in water has no strong, clear peak between 0.5 and 5 eV, but rises to 26 μm² per μm³ by 5 eV. The sphere's plasmon needs ε₁ near −3.5 and a small ε₂.", "From 2.34 eV to 2.55 eV, ε₁ is negative for one polarisation and positive for another, and that is the widest of several such stretches. But to count as hyperbolic it has to be larger in size than ε₂ in both, and no such range is 0.05 eV wide. Within that stretch it comes nearest at 2.44 eV, where ε is −2.0 + 29i along a, 0.51 + 26i along b and −0.40 + 28i along c."]}, "run_times": {"this_property": ["r²SCAN single point with independent-particle optics (16 atoms, 256 k-points, 272 bands, k·p interpolation between the k-points): 2.5 min on 16 vCPUs (AMD EPYC)."]}}